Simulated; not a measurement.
{"formula": "VFeNiSi", "space_group": "F-43m", "property": "magnetic ground state among collinear orders", "method": {"name": "r²SCAN", "program": "dft", "known_error": "On metals of V to Ni other than oxides and halides in our tests, it told rightly whether a magnet has a net moment or is an antiferromagnet in 82 of 96, made strong magnets' net moments 14% too large on average, and gave moments to 13 of 22 that have no magnetic order. Its competing phases and elements may have used any of our builds. Put on one zero, their energies agreed within 0.13 meV per atom in nine of ten, but about one magnetic run in fifty ended in another state."}, "notes": ["The moments are spins alone, and a site's is that within a sphere whose radius is about 0.4 of its atom's shortest bond.", "The polarisation is averaged over about 0.1 eV.", "Moments that are too large can reverse the polarisation's sign, as they do in iron.", "r²SCAN puts the magnetic metals Cr, Fe and Co too low in energy beside many of their compounds, so one that has been made can seem unstable, most of all where that element is among its competing phases.", "In our tests r²SCAN made most magnetic metals' net moments too large, a few by over half. A weak moment can be several times too large, and even a large one may not be real."], "caution": "Some of these results are doubtful; see the notes after them.", "values": {"magnetic_order": "ferrimagnetic", "kind_of_order_is_decided_in_this_method": true, "net_moment_μB_per_formula_unit": 0.81, "magnetisation_T": 0.21, "site_moments_μB": {"V": 0.66, "Fe": [1.49, -2.04], "Ni": [0.37, 0.33]}, "spin_polarisation_at_fermi_level_percent": 17, "list_of_orders": [{"order": "the ground state's order (spins opposed in 2/3 of the Fe–Fe pairs at 4.01 Å and none at 5.67 Å)", "energy_meV_per_magnetic_atom": -16.5}, {"order": "spins opposed in 2/3 of the Fe–Fe pairs at 4.01 Å and 1/3 at 5.67 Å", "energy_meV_per_magnetic_atom": -11.3}, {"order": "spins opposed in half of the Fe–Fe pairs at 4.01 Å and all at 5.67 Å", "energy_meV_per_magnetic_atom": -4.5}, {"order": "parallel spins on Fe with V opposed", "energy_meV_per_magnetic_atom": 0}]}, "structure": {"cell": {"a": 5.667}, "sites": [["V", "4a", 0, 0, 0], ["Fe", "4c", 0.25, 0.25, 0.25], ["Ni", "4d", 0.75, 0.75, 0.75], ["Si", "4b", 0.5, 0.5, 0.5]], "relaxed_in": "r²SCAN", "starting_structure": "a calculated one from the Alexandria database"}, "ground_state": {"method": "r²SCAN", "program": "dft", "energy_above_hull_meV_per_atom": 113}, "notes_on_the_results": {"notes": ["By their coarse meshes of k-points, the list's energies can be several meV off.", "The crystal's relaxation moved far from the starting structure.", "The crystal's relaxation began in space group I-4m2 with 4 atoms in the primitive cell, and ended within 0.03 Å of the higher symmetry of space group F-43m.", "Spins are opposed in half of the Fe–V pairs at 2.45 Å.", "This is the lowest state found from 13 collinear starts. The list's distances and energies, per V or Fe atom, are from rougher runs with fewer k-points, on the structure relaxed from parallel spins. With the two compared states relaxed and with the full k-points, this state lies 20 meV per V or Fe atom below the state whose large Fe spins are parallel. The list leaves out the state without moments, which lies at +193.", "In its magnetic order, a distortion shifts atoms by up to 0.01 Å, which is averaged out in the structure that is given."]}}